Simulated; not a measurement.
{"formula": "La3S4", "space_group": "I-43d", "property": "relaxed structure and ground state", "method": {"name": "BLYP", "program": "dft", "in_general": "The crystal is relaxed with density functional theory in a plane-wave PAW code, using BLYP, a GGA functional, with spin. DFT starts from a learned potential's guess (PET-MAD or PET-OMat) where that lies near the starting structure, and from the starting structure too where the guess goes far. A few collinear magnetic orders are tried wherever a moment survives, and the relaxation keeps the starting symmetry unless such an order lowers it. All this is at 0 K, for perfectly ordered crystals, without zero-point energy, spin–orbit coupling, a Hubbard U or long-range dispersion forces."}, "values": {"volume_Å3_per_atom": 25.51, "density_g_per_cm3": 5.07, "formation_energy_eV_per_atom": -2.201, "band_gap_eV": 0.0, "magnetic_order": "none"}, "structure": {"cell": {"a": 8.939}, "sites": [["La", "12a", 0.375, 0, 0.25], ["S", "16c", 0.0721, 0.0721, 0.0721]], "relaxed_in": "BLYP", "starting_structure": "a measured one from the Crystallography Open Database", "before_relaxation": {"space_group": "I-43d", "cell": {"a": 8.73}, "sites": [["La", "12a", 0.375, 0, 0.25], ["S", "16c", 0.075, 0.075, 0.075]]}}, "measured": ["Measured at an unlisted temperature: a = 8.730 Å (Bulletin de la Societe Chimique de France, page 30, 1969; COD 1539565). The relaxed volume is 7.4% larger. In the measured cell, the relaxed fractional coordinates put every atom within 0.05 Å of its measured place."], "notes_on_the_results": {"notes": ["Relaxed La₃S₄: space group I-43d, 14 atoms in the primitive cell, 25.51 Å³ per atom, 5.07 g/cm³", "Neighbours: La has 8 S (4 at 2.99 and 4 at 3.21 Å). S has 6 La (3 at 2.99 and 3 at 3.21 Å).", "Formation energy: −2.201 eV per atom, from double hcp La (space group P6_3/mmc) and orthorhombic S₈ (space group Fddd).", "Magnetism: no moments. No lower state came from starting with parallel or opposed spins.", "Band gap (BLYP): none, so it is a metal. The density of states at the Fermi level, averaged over about 0.1 eV, is 1.17 per eV per atom."]}, "run_times": {"this_calculation": ["BLYP single point, 10 runs (14 atoms): from 9 s (5×5×5 k-mesh, light settings) to 39 s (5×5×5 k-mesh, spin-polarised, light settings) on 4 vCPUs (Intel Xeon), summing to 3.2 min.", "BLYP single point, 2 runs (28 atoms, spin-polarised, light settings): 16 s (54 k-points) and 29 s (64 k-points) on 16 vCPUs (AMD EPYC).", "BLYP relaxation (14 atoms, 5×5×5 k-mesh, 5 steps): 21 s on 4 vCPUs (Intel Xeon).", "BLYP single point with band energies (14 atoms, 5×5×5 k-mesh, bands at 47 k-points): 24 s on 4 vCPUs (AMD EPYC).", "Together these used 28 vCPU-minutes."]}}